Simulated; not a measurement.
{"formula": "K2NiP2O6", "space_group": "R-3m", "property": "magnetic ground state among collinear orders", "method": {"name": "r²SCAN+U (U = 2.4 eV on Ni)", "program": "dft", "known_error": "On oxides and halides with a U in our tests, it told rightly whether a magnet has a net moment or is an antiferromagnet in 158 of 184, missed measured ordered moments by 0.3 μB on average, and gave an order to 10 of 11 that really have none. Its competing phases and elements may have used any of our builds. Put on one zero, their energies agreed within 0.13 meV per atom in nine of ten, but about one magnetic run in fifty ended in another state."}, "notes": ["The moments are spins alone, and a site's is that within a sphere whose radius is about 0.4 of its atom's shortest bond.", "In our tests on oxides of divalent Mn or Ni, the gap in r²SCAN with a U was mostly too narrow, by up to 1.8 eV."], "caution": "Some of these results are doubtful; see the notes after them.", "structure": {"cell": {"a": 5.504, "c": 16.221}, "sites": [["K", "6c", 0, 0, 0.2249], ["Ni", "3a", 0, 0, 0], ["P", "6c", 0, 0, 0.4329], ["O", "18h", 0.155, 0.845, 0.5916]], "relaxed_in": "r²SCAN+U (U = 2.4 eV on Ni)", "starting_structure": "a calculated one from the Alexandria database"}, "values": {"magnetic_order": "antiferromagnetic", "kind_of_order_is_decided_in_this_method": true, "net_moment_μB_per_formula_unit": 0.0, "site_moments_μB": {"Ni": [1.76, -1.76]}, "list_of_orders": [{"order": "the ground state's order (spins opposed in none of the Ni–Ni pairs at 5.50 Å and all at 6.27 Å)", "energy_meV_per_magnetic_atom": -4.9}, {"order": "spins opposed in 2/3 of the Ni–Ni pairs at 5.50 Å and 1/3 at 6.27 Å", "energy_meV_per_magnetic_atom": -2.7}, {"order": "spins opposed in 2/3 of the Ni–Ni pairs at 5.50 Å and 2/3 at 6.27 Å", "energy_meV_per_magnetic_atom": -0.9}, {"order": "parallel spins", "energy_meV_per_magnetic_atom": 0}]}, "ground_state": {"method": "r²SCAN+U", "program": "dft", "energy_above_hull_meV_per_atom": 86}, "notes_on_the_results": {"notes": ["By their coarse meshes of k-points, the list's energies can be several meV off.", "The lowest calculated mixture of competing phases rests on the fitted energy of Ni, with which that metal's compounds are usually off by 0.1 eV for each of its atoms, and seldom by over 0.3. Alloys and other metal-rich compounds of Ni are left out in r²SCAN+U, and one of them might lower the mixture.", "Spins are parallel out to 5.50 Å, and opposed in all of the Ni–Ni pairs at 6.27 Å and in all at 8.34 Å. The spins form alternating (001) layers, 5.4 Å apart.", "This is the lowest state found from five collinear starts. The list's distances and energies, per Ni, are from rougher runs with fewer k-points, on the structure relaxed from parallel spins. With the full k-points, and relaxed only where that promised a gain, this state lies 4.9 meV per Ni below parallel spins. Relaxing this order promised next to no gain, so its structure is the one to which the parallel start relaxed. The list leaves out the state without moments, which lies at +2802."]}}